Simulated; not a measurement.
{"formula": "Zr3NiCuAuAl3", "space_group": "P-6", "property": "optical response and colour of a metal", "method": {"name": "r²SCAN", "program": "dft", "known_error": "In our tests on 21 metals, its reflectance near 633 nm missed the measured one by 4 percentage points in the median, but by 19 to 28 in copper, TiN and AuAl₂, and in an earlier test by 38 in VN."}, "notes": ["The spectrum is that of independent particles, without local fields or spin–orbit coupling. The free electrons' damping isn't calculated, but taken as 0.1 eV. The transitions between bands are smeared by 0.1 eV, and their lifetimes, which would smooth peaks and dips, are left out.", "A reflectance is a flat surface's at normal incidence, and the colour is that of its mirror reflection in daylight. They and ε are means over polarisations. The film is free-standing and has that mean ε, and the sunlight is AM1.5G. The sphere is far smaller than the wavelength, and a value for a range is a mean over photon energy.", "The lowest plasmon is taken as the first energy at which ε₁ rises through zero with an ε₂ under 2, or under 5 if that zero is sharp. The strongest peak of energy loss can lie far higher. Over 8 eV ε₁ often grazes zero, so the plasmon can be many eV wide, and another zero could have counted. Its energy hasn't been tested against measurement."], "values": {"unscreened_plasma_energy_of_free_electrons_eV": 2.29, "least_unscreened_plasma_energy_over_polarisations_eV": 1.59, "polarisation_of_plasmon_and_onset": "along c", "lowest_plasmon_eV": 15.92, "interband_onset_eV": null, "reflectance_percent": {"450 nm": 51, "550 nm": 52, "633 nm": 55, "650 nm": 56}, "permittivity_at_633_nm": {"ε1": 0.13, "ε2": 22}, "interband_ε2": {"0.5 eV": 42, "0.75 eV": 53, "1 eV": 48, "1.25 eV": 33, "1.5 eV": 25, "2 eV": 21, "3 eV": 13, "5 eV": 8.7}, "colour_CIELAB": {"L*": 78, "a*": 0, "b*": 2, "C*": 2}, "sunlight_absorbed_by_an_opaque_piece_percent": 43, "daylight_through_a_10_nm_film_percent": 22, "width_of_hyperbolic_range_eV": 0.0, "absorption_of_a_small_sphere_in_water_um2_per_um3": {"400 to 700 nm": 15, "700 to 1350 nm": 4.8}, "mean_interband_ε2_from_800_to_2500_nm": 42}, "structure": {"cell": {"a": 6.64, "c": 3.998}, "sites": [["Zr", "3j", 0.0114, 0.4104, 0], ["Ni", "1a", 0, 0, 0], ["Cu", "1d", "1/3", "2/3", 0.5], ["Au", "1f", "2/3", "1/3", 0.5], ["Al", "3k", 0.0048, 0.7628, 0.5]], "relaxed_in": "r²SCAN", "starting_structure": "a calculated one from the Open Quantum Materials Database"}, "ground_state": {"method": "r²SCAN", "program": "dft", "energy_above_hull_meV_per_atom": 2, "magnetic_order": "none"}, "notes_on_the_results": {"notes": ["The free electrons' plasma energy is 2.29 eV (1.6 across c and 3.3 along c). The plasmon is given for light polarised along c, where the crystal conducts best. That polarisation's ε₁ first rises through zero at 0.46 eV, but with an ε₂ of 52 that is too damped to count as a plasmon. The lowest zero that is sharp, or has little loss, is the plasmon at 15.92 eV.", "Up to 8 eV, the mean ε₂ of the transitions between bands has local peaks of 54 at 0.8 eV and 11 at 4.6 eV. For light polarised along c, the ε₂ of the transitions between bands is already over 1 at 0.3 eV, the lowest energy that is looked at, so no onset is given. A clear window, in which it stays under 1 just above the plasmon, is looked for only where the plasmon lies under 5 eV.", "At 633 nm, by axis, ε is −0.95 + 23i across c and 2.3 + 21i along c. Depending on the polarisation, it reflects 56% across c and 53% along c, a contrast of 4 points by the unrounded values.", "Between 0.5 and 5 eV, a small sphere of it in water absorbs with its most prominent peak at 4.16 eV, where its cross-section for each volume is 42 μm² per μm³ and ε is 0.36 + 7.7i for the polarisation that absorbs most. By 5 eV that cross-section has risen further, to 55. The sphere's plasmon needs ε₁ near −3.5 and a small ε₂.", "From 2.35 eV to 4.04 eV, ε₁ is negative for one polarisation and positive for another, and that is the widest of several such stretches. But to count as hyperbolic it has to be larger in size than ε₂ in both, and no such range is 0.05 eV wide. Within that stretch it comes nearest at 3.56 eV, where ε is −3.3 + 11i across c and 3.8 + 12i along c."]}, "run_times": {"this_property": ["r²SCAN single point with independent-particle optics (9 atoms, 539 k-points, 66 empty bands, k·p interpolation between the k-points): 34 min on 4 vCPUs (AMD EPYC)."]}}